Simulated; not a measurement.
{"subject": "A step of wet etching: the Si–O bond of Si(OH)₃–OSi(OH)₃, attacked in water by HF₂⁻, with no further water molecules", "context": "The cluster is a free molecule that stands for one site of SiO₂, with no lattice to hold it. The etchant is met in buffered and dilute HF. Clusters and etchants are crossed systematically, so this needn't be a workable etch, and one step's rate isn't a film's etch rate.", "cluster_smiles": "O[Si](O)(O)[O:2][Si:1](O)(O)O", "etchant_smiles": "[F-:3].F", "numbered_atoms": "1 is the centre, 2 leaves it, and 3 or an atom like it attacks. Protons on N, O, S and halogens are free to move, so the names are of the starting forms.", "total_charge": -1, "method": {"search": "A learned potential (OrbMol-v2), with a correction for the solvent that we fitted to DFT, searched at random for the complexes, intermediates and saddles, with protons passing directly or by way of the other molecules. It kept only paths on which the named etchant breaks the named bond, though a water may bind the centre too, and which leave the cluster's other bonds whole. So an attack by another of the molecules, on another bond or on a capping group may be faster. Most of that search ran on a quicker network that we taught to copy the potential, which then refined the lowest. All structures are closed shells, so no path by way of radicals, or of the solid's own electrons and holes, was searched.", "structures_and_vibrations": "B3LYP-D4 in PySCF, in a C-PCM continuum of water with SMD's radii (but at least 2 Å for metals), then converged the lowest candidates, followed each saddle downhill to both its ends by relaxations in short steps, and gave the vibrations, by differences of its forces. Its basis is def2-SVP on H to F, and def2-TZVP on heavier atoms without the main groups' f functions, with diffuse functions on N, chalcogens and halogens. Every structure, vibration and energy here is from DFT or beyond. ", "energies": "Final energies are single points by PySCF, in the def2-TZVPD basis with density fitting, in SMD's continuum of water at 25 °C, with SMD18's radii for Br and I and at least 2 Å for each metal. Elements past Kr have def2's scalar-relativistic core potentials, and there is no other relativity, no spin–orbit coupling and no counterpoise correction. The second continuum is C-PCM, with 1.2 times the van der Waals radii (1.32 Å for H, and at least 2.4 Å for metals) and no surface tensions. The values in a vacuum are on the same structures. There most ions with two or more negative charges don't bind their last electrons, which only the basis holds in. CCSD(T) is a composite estimate of its basis limit in a vacuum, with ωB97M-V's solvation energy added: Hartree–Fock in quadruple zeta, MP2's correlation extrapolated from triple and quadruple zeta (both by PySCF), and Psi4's DLPNO-CCSD(T) less its local MP2 in triple zeta, with its normal cut-offs, but for a tight one on pairs and looser ones on triples. The bases are jun-cc-pV(n+d)Z for H, B to F and Al to Cl, cc-pwCVnZ for the d block, and aug-cc-pwCVnZ less its highest diffuse shell for the heavier p block, with core potentials from Cu on. The d block's outer cores and the heavier p block's d shells are correlated, and other cores are frozen. On 14 small reactions of ours, the local approximation was 0.014 eV (0.6% of their mean size) from canonical CCSD(T) on average, and at most 0.04 eV (3%), and bound every complex a little too weakly.", "charges_and_bond_orders": "Charges, Wiberg's bond orders (both in intrinsic atomic orbitals) and frontier levels are ωB97M-V's in SMD. Atoms are numbered by their lines in that point's own structure, and angles are in degrees.", "free_energies": "A free energy adds to each method's energy the zero-point and thermal terms of a rigid rotor and harmonic oscillator, with Grimme's free-rotor entropy for soft modes, at 1 mol/L. Each state is the lowest arrangement that was found for it, with no symmetry number or entropy of conformers, so values are for one bond. Changes of conformer and of hydrogen bonds, the moves of protons away from an intermediate's centre or within the reactants' and products' complexes, and a metal's uptake of water are all taken to be fast.", "barriers_and_rates": "The barrier is the largest rise in free energy along the path, from the separate reactants, their complex, or any intermediate that is reached before that rise's top. B3LYP-D4, with estimated thermal terms, judges which minima off the path are so reached. But where such a minimum seemed deep enough to raise the barrier, and its way in lay within about 30 kJ/mol of that top, ωB97M-V at 25 °C settles it for all methods. Every method's barrier is along the path that is lowest by ωB97M-V, which needn't be its own lowest. Rates are Eyring's, with no tunnelling or recrossing. The continuum is that of pure water at 25 °C at every temperature, which is a rough stand-in for a hot or concentrated bath, and its own entropy is counted in the energy. Bringing molecules together costs a gas's entropy here, so a barrier from the separate reactants probably grows too fast with temperature, by roughly 15 kJ/mol in 100 K, and these rates give no reliable activation energy."}, "known_errors": "These calculations missed their check against measurements, in every method. On 31 measured rates of molecules in water, ωB97M-V's barriers are 13 kJ/mol (17%) off on average, which is over a hundredfold in rate. It orders 49 of 53 clearly different pairs of molecules' rates rightly, but its differences are about as far off as the measured ones are large. Against 19 etch rates of Si, Ge and their compounds, each taken as one site's barrier, it's 27 kJ/mol (30%) off, and orders only 16 of 21 clear pairs rightly, so it doesn't predict selectivities. Its 22 activation energies are 30 kJ/mol (51%) too low on average. No molecule tested an oxidation, fluoride's attack on Si, or any bond of Si or Ge but Si–O, and nothing tested HfO₂, ZrO₂, a low-k film or any III–V compound but AlN. For Si–O bonds, ωB97M-V's barriers are 13 kJ/mol (19%) too high on average for four methylsiloxanes with H₃O⁺ and OH⁻, but 30 (30%) too low against six etch rates of silica. The continuum alone hydrates a small ion too weakly, so with few waters the separate reactants lie too high, by tens of kJ/mol where there are none, and the levels above them are too low. The barrier can still be much higher, with so little water to carry a proton or hydrate the group that leaves. In our own tests, three new searches in place of the one, with an earlier and less thorough way of following them up, moved 102 barriers by 4 kJ/mol (6%) on average, 13 of them by over 10, and by at most 26. Converging and vibrating the structures again in a triple-zeta basis on every atom moved 21 smaller cases' barriers by 1.2 kJ/mol (1.4%) on average, and by at most 4. The forces leave out the grid's response. Adding it, on a finer grid, moved 34 structures' free energies by 0.3 kJ/mol on average (0.4% of a typical barrier), and by at most 3.", "separate_reactants": {"about": "The zero of every level is the cluster alone at 1 mol/L, and the etchant together with its waters at 1 mol/L, each in the continuum.", "cluster": {"centre": "Si6", "centre's_charge": 1.98, "centre's_neighbours": [{"atoms": "Si6–O5", "group": "O(Si), which leaves", "length_ang": 1.624, "bond_order": 0.7, "charge": -1.03, "hydrogen_bonds_accepted": 0}, {"atoms": "Si6–O7", "group": "OH", "length_ang": 1.631, "bond_order": 0.75, "charge": -0.92, "hydrogen_bonds_accepted": 0, "angle_from_the_leaving_atom": 113}, {"atoms": "Si6–O8", "group": "OH", "length_ang": 1.633, "bond_order": 0.75, "charge": -0.92, "hydrogen_bonds_accepted": 0, "angle_from_the_leaving_atom": 106}, {"atoms": "Si6–O9", "group": "OH", "length_ang": 1.634, "bond_order": 0.76, "charge": -0.92, "hydrogen_bonds_accepted": 0, "angle_from_the_leaving_atom": 110}], "highest_filled_eV": -11.518, "lowest_empty_eV": 0.468}, "etchant_with_its_waters": {"molecules": "HF₂⁻", "highest_filled_eV": -11.583}}, "mechanism": "associative: the centre takes a new group, and the bond breaks afterwards", "lowest_path_found": [{"point": "the reactants' complex", "molecules": "Si₂H₆O₇ + HF₂⁻", "free_energy_at_25_C_kJ_per_mol": {"ωB97M-V": -20.6, "PBE0-D3(BJ)": -19.8, "r²SCAN-D4": -29.9, "LC-ωPBE-D3(BJ)": -11.5, "CCSD(T)": -18.2, "ωB97M-V in C-PCM": -18.5}, "energy_without_thermal_terms_by_ωB97M-V_kJ_per_mol": -72.3, "centre": "Si6", "centre's_charge": 1.96, "centre's_neighbours": [{"atoms": "Si6–O5", "group": "O(Si), which leaves", "length_ang": 1.63, "bond_order": 0.7, "charge": -1.03, "hydrogen_bonds_accepted": 0}, {"atoms": "Si6–O7", "group": "OH", "length_ang": 1.637, "bond_order": 0.75, "charge": -0.94, "hydrogen_bonds_accepted": 0, "angle_from_the_leaving_atom": 110}, {"atoms": "Si6–O8", "group": "OH", "length_ang": 1.637, "bond_order": 0.75, "charge": -0.93, "hydrogen_bonds_accepted": 0, "angle_from_the_leaving_atom": 110}, {"atoms": "Si6–O9", "group": "OH", "length_ang": 1.628, "bond_order": 0.76, "charge": -0.91, "hydrogen_bonds_accepted": 0, "angle_from_the_leaving_atom": 106}]}, {"point": "saddle 1", "what": "Between the two ends of its descents, Si6–F10 forms.", "unstable_mode_per_cm": "134i", "that_mode_mostly_changes": ["Si6–F10"], "free_energy_at_25_C_kJ_per_mol": {"ωB97M-V": 14.0, "PBE0-D3(BJ)": 21.0, "r²SCAN-D4": 12.9, "LC-ωPBE-D3(BJ)": 24.4, "CCSD(T)": 14.6, "ωB97M-V in C-PCM": 16.2}, "energy_without_thermal_terms_by_ωB97M-V_kJ_per_mol": -36.2, "centre": "Si6", "centre's_charge": 1.92, "centre's_neighbours": [{"atoms": "Si6–O5", "group": "O(Si), which leaves", "length_ang": 1.672, "bond_order": 0.62, "charge": -1.04, "hydrogen_bonds_accepted": 0}, {"atoms": "Si6–O7", "group": "OH", "length_ang": 1.652, "bond_order": 0.73, "charge": -0.92, "hydrogen_bonds_accepted": 0, "angle_from_the_leaving_atom": 98}, {"atoms": "Si6–O8", "group": "OH", "length_ang": 1.663, "bond_order": 0.7, "charge": -0.9, "hydrogen_bonds_accepted": 1, "angle_from_the_leaving_atom": 97}, {"atoms": "Si6–O9", "group": "OH", "length_ang": 1.652, "bond_order": 0.73, "charge": -0.92, "hydrogen_bonds_accepted": 0, "angle_from_the_leaving_atom": 98}, {"atoms": "Si6–F10", "group": "F", "length_ang": 2.157, "bond_order": 0.23, "charge": -0.64, "hydrogen_bonds_accepted": 1, "angle_from_the_leaving_atom": 179}]}, {"point": "intermediate 1", "what": "an adduct", "molecules": "Si₂H₆O₇F⁻ + HF", "free_energy_at_25_C_kJ_per_mol": {"ωB97M-V": -0.3, "PBE0-D3(BJ)": 4.5, "r²SCAN-D4": -5.1, "LC-ωPBE-D3(BJ)": 9.7, "CCSD(T)": -2.7, "ωB97M-V in C-PCM": 0.8}, "energy_without_thermal_terms_by_ωB97M-V_kJ_per_mol": -61.4, "centre": "Si6", "centre's_charge": 1.93, "centre's_neighbours": [{"atoms": "Si6–O5", "group": "O(Si), which leaves", "length_ang": 1.734, "bond_order": 0.56, "charge": -1.05, "hydrogen_bonds_accepted": 0}, {"atoms": "Si6–O7", "group": "OH", "length_ang": 1.688, "bond_order": 0.67, "charge": -0.9, "hydrogen_bonds_accepted": 1, "angle_from_the_leaving_atom": 92}, {"atoms": "Si6–O8", "group": "OH", "length_ang": 1.716, "bond_order": 0.6, "charge": -0.82, "hydrogen_bonds_accepted": 1, "angle_from_the_leaving_atom": 90}, {"atoms": "Si6–O9", "group": "OH", "length_ang": 1.675, "bond_order": 0.7, "charge": -0.93, "hydrogen_bonds_accepted": 0, "angle_from_the_leaving_atom": 93}, {"atoms": "Si6–F10", "group": "F", "length_ang": 1.73, "bond_order": 0.48, "charge": -0.66, "hydrogen_bonds_accepted": 0, "angle_from_the_leaving_atom": 177}]}, {"point": "saddle 2", "what": "Between the two ends of its descents, Si6–O5 breaks and H18 moves from F11 to O5.", "unstable_mode_per_cm": "152i", "that_mode_mostly_changes": ["O5–Si6", "O5–H18"], "free_energy_at_25_C_kJ_per_mol": {"ωB97M-V": 23.3, "PBE0-D3(BJ)": 27.9, "r²SCAN-D4": 16.1, "LC-ωPBE-D3(BJ)": 34.2, "CCSD(T)": 22.8, "ωB97M-V in C-PCM": 25.2}, "energy_without_thermal_terms_by_ωB97M-V_kJ_per_mol": -28.7, "centre": "Si6", "centre's_charge": 1.94, "centre's_neighbours": [{"atoms": "Si6–O5", "group": "O(Si), which leaves", "length_ang": 2.175, "bond_order": 0.27, "charge": -0.99, "hydrogen_bonds_accepted": 1}, {"atoms": "Si6–O7", "group": "OH", "length_ang": 1.647, "bond_order": 0.74, "charge": -0.93, "hydrogen_bonds_accepted": 0, "angle_from_the_leaving_atom": 88}, {"atoms": "Si6–O8", "group": "OH", "length_ang": 1.649, "bond_order": 0.74, "charge": -0.93, "hydrogen_bonds_accepted": 0, "angle_from_the_leaving_atom": 86}, {"atoms": "Si6–O9", "group": "OH", "length_ang": 1.656, "bond_order": 0.72, "charge": -0.92, "hydrogen_bonds_accepted": 0, "angle_from_the_leaving_atom": 84}, {"atoms": "Si6–F10", "group": "F", "length_ang": 1.66, "bond_order": 0.53, "charge": -0.64, "hydrogen_bonds_accepted": 0, "angle_from_the_leaving_atom": 178}], "other_changing_bonds": [{"atoms": "O5–H18", "length_ang": 1.283, "bond_order": 0.34}, {"atoms": "F11–H18", "length_ang": 1.075, "bond_order": 0.47}]}, {"point": "the products' complex", "molecules": "SiH₄O₄ + SiH₃O₃F + F⁻", "free_energy_at_25_C_kJ_per_mol": {"ωB97M-V": -4.6, "PBE0-D3(BJ)": -7.4, "r²SCAN-D4": -15.0, "LC-ωPBE-D3(BJ)": 4.2, "CCSD(T)": -6.0, "ωB97M-V in C-PCM": -2.4}, "energy_without_thermal_terms_by_ωB97M-V_kJ_per_mol": -56.8, "centre": "Si6", "centre's_charge": 2.0, "centre's_neighbours": [{"atoms": "Si6–O5", "group": "OH(Si), which leaves", "length_ang": 3.61, "bond_order": 0, "charge": -0.89, "hydrogen_bonds_accepted": 1}, {"atoms": "Si6–O7", "group": "OH", "length_ang": 1.647, "bond_order": 0.71, "charge": -0.89, "hydrogen_bonds_accepted": 1}, {"atoms": "Si6–O8", "group": "OH", "length_ang": 1.621, "bond_order": 0.77, "charge": -0.93, "hydrogen_bonds_accepted": 0}, {"atoms": "Si6–O9", "group": "OH", "length_ang": 1.603, "bond_order": 0.84, "charge": -0.97, "hydrogen_bonds_accepted": 0}, {"atoms": "Si6–F11", "group": "F", "length_ang": 1.609, "bond_order": 0.62, "charge": -0.59, "hydrogen_bonds_accepted": 0}]}], "barrier": {"at_25_C_kJ_per_mol": {"ωB97M-V": 43.9, "PBE0-D3(BJ)": 47.6, "r²SCAN-D4": 46.0, "LC-ωPBE-D3(BJ)": 45.7, "CCSD(T)": 40.9, "ωB97M-V in C-PCM": 43.7}, "range_over_the_methods_kJ_per_mol": 6.7, "that_range_as_percent_of_ωB97M-V's_barrier": 15, "by_ωB97M-V_it_runs": "from the reactants' complex to saddle 2", "its_parts_by_ωB97M-V_kJ_per_mol": {"energy_in_a_vacuum": 86.7, "the_continuum": -43.1, "zero_point_energy": -0.6, "thermal_enthalpy": -0.9, "minus_T_times_entropy": 1.8}, "the_same_rise_by_the_structures'_B3LYP-D4_kJ_per_mol": 54.7}, "rates": [{"celsius": 25, "barrier_by_ωB97M-V_kJ_per_mol": 43.9, "log10_of_the_rate_per_second_with_1_mol_per_L_of_etchant": {"ωB97M-V": 5.1, "PBE0-D3(BJ)": 4.4, "r²SCAN-D4": 4.7, "LC-ωPBE-D3(BJ)": 4.8, "CCSD(T)": 5.6, "ωB97M-V in C-PCM": 5.1}, "log10_of_the_dilute_rate_constant_from_the_separate_reactants_by_ωB97M-V_L_per_mol_s": 8.7}, {"celsius": 80, "barrier_by_ωB97M-V_kJ_per_mol": 44.2, "log10_of_the_rate_per_second_with_1_mol_per_L_of_etchant": {"ωB97M-V": 6.3, "PBE0-D3(BJ)": 5.8, "r²SCAN-D4": 6.0, "LC-ωPBE-D3(BJ)": 6.1, "CCSD(T)": 6.8, "ωB97M-V in C-PCM": 6.4}}], "net_reaction": {"about": "That bond's reaction with the neutral reagent, between separate molecules in the continuum with no explicit water, each at 1 mol/L but for water, which is pure. Against eight measured equilibria, ωB97M-V's net reactions are 28 kJ/mol (109%) too favourable for the four in which HF replaces a borate's OH, and 6 (47%) off on average for the rest. Against the NBS tables (Wagman et al., J. Phys. Chem. Ref. Data 11, Suppl. 2, 1982), ωB97M-V in SMD hydrates a lone HF 14 kJ/mol (43%) too weakly, and a water 4 kJ/mol (16%) too strongly, which by itself makes the side with HF too high.", "smiles": "F + O[Si](O)(O)O[Si](O)(O)O >> O[Si](O)(O)F + O[Si](O)(O)O", "free_energy_at_25_C_kJ_per_mol": {"ωB97M-V": -34.1, "PBE0-D3(BJ)": -32.7, "r²SCAN-D4": -37.0, "LC-ωPBE-D3(BJ)": -31.2, "CCSD(T)": -33.4, "ωB97M-V in C-PCM": -30.8}, "energy_without_thermal_terms_by_ωB97M-V_kJ_per_mol": -21.6}, "starts_in_the_search": 10275, "series": ["Si–OSi(OH)₃, with OH or F on the centre, in which what changes is the number of F groups on the centre", "Si(OH)–OSi(OH)₃, with OH or OSi(OH)₃ on the centre, in which what changes is the number of OSi(OH)₃ groups on the centre", "Si(OH)₃ bound to another Si through O, in which what changes is the group that leaves", "Si(OH)₃ bound to a glass's dopant through O, in which what changes is the group that leaves", "Si–OSi(OH)₃, with OH or CH₃ on the centre, in which what changes is the number of CH₃ groups on the centre", "M(OH)₃–OM(OH)₃, in which what changes is the element M", "M(OH)₃–OSi(OH)₃, in which what changes is the element M", "Si(OH)₃–OSi(OH)₃ with each etchant"], "structures_ang": {"the separate cluster": ["O -1.557 0.473 2.389", "Si -0.546 -0.387 1.442", "O -1.241 -1.705 0.764", "O 0.661 -0.760 2.476", "O -0.027 0.503 0.187", "Si 0.542 0.548 -1.333", "O -0.601 0.223 -2.450", "O 1.672 -0.627 -1.416", "O 1.112 2.045 -1.658", "H -2.380 0.815 2.008", "H -1.608 -2.391 1.341", "H 1.400 -1.299 2.157", "H -1.300 0.872 -2.620", "H 2.145 -0.771 -2.250", "H 1.728 2.463 -1.038"], "the reactants' complex": ["O 1.966 2.608 0.144", "Si 1.136 1.286 -0.316", "O 0.224 1.647 -1.627", "O 2.289 0.173 -0.637", "O 0.161 0.754 0.883", "Si -0.897 -0.400 1.336", "O -2.205 -0.384 0.352", "O -0.165 -1.864 1.343", "O -1.361 -0.025 2.851", "F -1.022 -0.746 -2.077", "F 0.711 -1.986 -1.249", "H 1.486 3.419 0.368", "H -0.336 0.910 -1.957", "H 1.944 -0.708 -0.898", "H -2.007 -0.530 -0.600", "H 0.214 -2.140 0.480", "H -1.981 -0.604 3.318", "H -0.157 -1.410 -1.713"], "saddle 1": ["O 3.193 -0.583 -1.650", "Si 1.986 -1.136 -0.690", "O 2.004 -2.732 -1.060", "O 2.330 -0.885 0.897", "O 0.564 -0.445 -1.022", "Si -0.666 0.436 -0.309", "O -1.904 -0.610 -0.630", "O -0.044 0.464 1.232", "O -0.533 1.802 -1.227", "F -2.239 1.588 0.612", "F -3.579 1.020 2.471", "H 3.417 0.358 -1.601", "H 1.364 -3.307 -0.615", "H 1.620 -0.382 1.351", "H -2.769 -0.292 -0.334", "H -0.554 0.964 1.885", "H -1.183 2.480 -0.990", "H -3.007 1.259 1.680"], "intermediate 1": ["O 0.284 -2.475 1.073", "Si -0.852 -1.325 0.790", "O -2.197 -2.229 0.509", "O -1.102 -0.381 2.118", "O -0.441 -0.382 -0.446", "Si 0.132 1.215 -0.802", "O -0.515 1.818 0.636", "O 1.743 0.625 -0.802", "O -0.719 1.288 -2.243", "F 0.780 2.778 -1.165", "F 2.604 -1.454 0.035", "H 1.189 -2.235 0.783", "H -3.052 -1.774 0.522", "H -0.946 0.563 1.886", "H -0.326 2.753 0.799", "H 2.424 1.294 -0.969", "H -1.245 0.490 -2.392", "H 2.239 -0.568 -0.333"], "saddle 2": ["O 0.494 0.970 2.315", "Si 0.976 0.875 0.752", "O 0.395 2.233 0.022", "O 2.616 0.811 0.784", "O 0.341 -0.347 -0.082", "Si -1.700 -0.708 -0.740", "O -1.816 0.906 -1.042", "O -1.032 -1.700 -1.875", "O -1.917 -1.274 0.801", "F -3.262 -1.029 -1.203", "F 1.671 -1.947 -1.181", "H 0.833 0.324 2.952", "H 0.435 3.090 0.473", "H 3.096 0.645 -0.041", "H -1.071 1.488 -0.798", "H -0.074 -1.868 -1.845", "H -1.112 -1.266 1.339", "H 1.126 -1.203 -0.630"], "the products' complex": ["O -1.179 -3.203 -0.750", "Si -0.607 -1.755 -0.248", "O -1.875 -0.743 -0.064", "O 0.289 -1.963 1.081", "O 0.281 -1.117 -1.492", "Si 0.372 2.264 -0.232", "O -1.036 1.836 0.507", "O 0.350 1.593 -1.708", "O 1.654 1.975 0.686", "F 1.711 -0.116 1.953", "F 0.350 3.847 -0.518", "H -1.538 -3.820 -0.095", "H -1.688 0.190 0.186", "H 0.867 -1.201 1.446", "H -1.143 2.027 1.453", "H 0.350 0.605 -1.751", "H 1.695 1.091 1.232", "H 1.147 -1.509 -1.686"]}, "run_times": ["search by a learned potential (OrbMol-v2) plus a model of solvation, 2 runs (15 to 18 atoms): 152 to 801 s each on 16 vCPUs (AMD EPYC).", "convergence of saddles, with the descents to their ends, by B3LYP-D4 in C-PCM water, in PySCF, 2 runs (18 atoms): 410 to 467 s each on 8 vCPUs (AMD EPYC).", "relaxation of the lowest candidates by B3LYP-D4 in C-PCM water, in PySCF, 4 runs (15 to 18 atoms): 191 to 308 s each on 8 vCPUs (AMD EPYC, Intel Xeon).", "vibrations by B3LYP-D4 in C-PCM water, in PySCF, 6 runs (15 to 18 atoms): 172 to 445 s each on 16 vCPUs (AMD EPYC, Intel Xeon).", "search by a learned potential (OrbMol-v2) plus a model of solvation, 4 runs (2 to 9 atoms): 11 to 208 s each on 4 vCPUs (AMD EPYC).", "relaxation of the lowest candidates by B3LYP-D4 in C-PCM water, in PySCF, 5 runs (2 to 9 atoms): 12 to 68 s each on 4 vCPUs (AMD EPYC).", "vibrations by B3LYP-D4 in C-PCM water, in PySCF, 4 runs (2 to 9 atoms): 6 to 67 s each on 4 vCPUs (AMD EPYC).", "def2-TZVPD single points in PySCF, in four functionals in SMD water, and in ωB97M-V also in C-PCM and a vacuum, 10 runs (2 to 18 atoms): 11 to 491 s each on 4 vCPUs (AMD EPYC, Intel Xeon)."]}